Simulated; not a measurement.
{"formula": "Ga2AsP", "space_group": "P-4m2", "property": "core-level binding energy in X-ray photoemission", "of": {"line": "Ga 2p3/2"}, "method": {"name": "HSE06 without the valence electrons' spin–orbit coupling, with a core electron taken out of one atom in a supercell of 32 atoms, and the valence electrons relaxed (ΔSCF)", "program": "dft", "known_error": "In our tests without moments, this calculation in HSE06 put 15 measured lines of elements past Ti too low by 0.4 to 2.8 eV, so only differences between one element's crystals should be set against measurements."}, "notes": ["The hole leaves the supercell charged. The DFT code adds 0.23 eV for its periodic images, with the electrons' permittivity of 10.3 that it gives in r²SCAN.", "Counted from the valence band's top, an energy tells as much of that top as of the atom's charge, and a spectrum that is counted from the Fermi level would lie higher.", "The energies are the calculation's own, with no measured line to set their scale. In the supercell, the DFT code's search for a lower state of the electrons was off. Satellites, vibrations and surfaces are left out.", "The remaining notes are on the crystal's structure and ground state.", "The gap in r²SCAN is typically 20 to 30% too narrow, by our tests."], "structure": {"cell": {"a": 3.929, "c": 5.559}, "sites": [["Ga", "2g", 0, 0.5, 0.2585], ["As", "1a", 0, 0, 0], ["P", "1c", 0.5, 0.5, 0.5]], "relaxed_in": "r²SCAN", "starting_structure": "an ordered model of a disordered alloy, made by putting other elements into a structure from the Materials Project or the Crystallography Open Database and relaxing it with the learned potential PET-OMat"}, "values": {"binding_energy_from_the_valence_band_top_eV": 1113.65, "counted_from": "the valence band's top"}, "ground_state": {"method": "r²SCAN", "program": "dft", "energy_above_hull_meV_per_atom": 8, "magnetic_order": "none"}, "notes_on_the_results": {"notes": ["The same calculation in plain r²SCAN gives 1119.29 eV. Part of that difference is the core's own, and alike in all of the element's crystals."]}, "run_times": {"this_property": ["HSE06 single point (4 atoms, 128 k-points): 9 s on 16 vCPUs (AMD EPYC).", "r²SCAN DFPT permittivity and Born charges with their ground state (4 atoms, 216 k-points, 1,728-point k-mesh for the density and further k-points of its own for the field's response): 70 s on 4 vCPUs (AMD EPYC).", "pydefect, image-charge correction: 3 s on 4 vCPUs (AMD EPYC).", "HSE06 ΔSCF core-level binding energy from a ground state and a spin-polarised core-hole run (32 atoms, 16 k-points): 10 min on 32 vCPUs (AMD EPYC).", "r²SCAN single point (4 atoms, 128 k-points): 4 s on 4 vCPUs (AMD EPYC).", "r²SCAN ΔSCF core-level binding energy from a ground state and a spin-polarised core-hole run (32 atoms, 16 k-points): 50 s on 16 vCPUs (AMD EPYC).", "Together these used 5.9 vCPU-hours."]}}